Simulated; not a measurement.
{"material": "amorphous SiO₂/largely crystalline HfO₂ with an oxide layer of Nb, at 3.6×10¹⁴ cations/cm²", "family": "thinner and thicker dipole layers between amorphous silica and largely crystalline hafnia", "design": {"dopant": "Nb", "codopant": null, "share": 50, "cations": 4}, "added_cations_1e14_per_cm2": {"Nb": 3.63}, "method": "Learned potentials made this structure. NEP89 quenched the two films, and PET-MAD relaxed them, and then, with every mass set to 25 u, melted the middle of the stack at 5000 K, held it at 3200 K for 4.5 ps, cooled it to 1400 K in 9 ps and then to 100 K, and relaxed it. r²SCAN at 500 eV (PAW, Γ point, dipole correction) then relaxed it for up to 12 steps, towards 0.12 eV/Å. Atoms tagged 0 stayed where the potentials put them, and those tagged 2 moved as one body. The undoped stacks' and crystalline oxides' values were calculated beforehand in the DFT code, with the same PAW files. A threshold shift is the vacuum step of a blank, which is the same stack with a layer of HfO₂, less this stack's. The blank's layer has as many cations as this one. What HSE06 adds to the blank is taken from a blank with eight. No cell was tested for whether bonds still join the silica to the hafnia.", "check_against_measurements": "At this dose the method failed its check. With La, Al and Y, mean shifts from the blank were 0.165 V off, where predicting no shift gives 0.166, though the three came out in the measured order. From the stack with no layer, which wasn't the check's zero, they were 0.05 V off. The measured values were interpolated or scaled from other doses, and the other elements and quantities are unchecked at this one. No measured shift was compared for Nb.", "limits": "There is no silicon channel, gate metal or fixed charge, and the layer was put at the interface by hand. The potentials have no explicit long-range electrostatics. PET-MAD's energies favour large dipoles more than r²SCAN's do, so it probably exaggerates differences between layers. The slab's free faces can set its gap. The melt's height is fixed by an assumed volume for each oxide, which the added thickness mostly repeats.", "note": "This is one small glass. Its step scatters from glass to glass by 0.6 to 1.2 V, depending on the layer, so only the mean of many is a prediction. A state's shares are as the DFT code divides it among the atoms, and another division would give other shares.", "zero_of_the_shifts": "The blank only adds HfO₂ to HfO₂, which should shift nothing, yet its vacuum step lies 0.21 ± 0.05 V from that of the stack with no layer, for an unknown cause. So the zero of these shifts is unsure by about that much, and those from the blank were mostly more negative than the measured ones.", "threshold_shift_of_all_cells_V": {"mean": -0.245, "standard_error": 0.067, "cells": 128, "mean_from_the_stack_with_no_layer": -0.032}, "r2SCAN": {"vacuum_step_hafnia_less_silica_eV": -1.68, "slab_gap_eV": 3.649, "highest_filled_state_shares": {"O": 0.96, "Si": 0.01, "Hf": 0.01, "Nb": 0.02}, "lowest_empty_state_shares": {"O": 0.31, "Si": 0.01, "Hf": 0.07, "Nb": 0.61}, "threshold_shift_V": 0.258, "largest_force_left_eV_per_angstrom": 0.108, "dopants": {"Nb": {"effective_coordination_number": 4.95, "oxygen_bond_angstrom": 1.938, "share_of_its_oxygens_on_Si": 0.39, "share_of_its_oxygens_on_Hf": 0.5}}, "Si_O_Si_bridges": 43, "oxygens_on_one_Si": 10, "O_O_bonds": 0}, "HSE06_on_that_structure": {"vacuum_step_hafnia_less_silica_eV": -1.808, "slab_gap_eV": 4.78}, "structure_from_the_learned_potentials": {"cell_angstrom": [10.5, 10.5, 28.0], "elements": "O Si Si Si O O O Si O O O O O O O Si O O Si Si O O Si O O Si O O Si O Si O Si O Si O O O Si O O O O O Si Si O O O Si O O O O Si O O Si O O O O O Si O Si O Si Si Si O O O O Hf O O O Hf Hf O Hf O Hf Hf O O Hf O O O O Hf O O O O Hf Hf O O O Hf O O Hf O O O O Hf O Hf Hf O O Hf Hf Hf O O O O O O O O O Hf O O Hf Hf Hf Hf O O O O Hf O O O O O Nb O O O O O Nb Nb Nb O O O O", "tags": "00010101100101010011101101110001011110000001000010010101011110101100010112121211111222221212111212222222112122211212121121221211112122121122211111111111111111", "positions_angstrom": [[7.743, 0.365, 5.534], [9.655, 6.299, 8.153], [7.18, 1.645, 6.409], [8.674, 5.901, 10.977], [1.966, 5.513, 5.736], [2.899, 3.916, 9.725], [10.245, 7.582, 7.368], [1.803, 9.178, 10.278], [0.569, 10.221, 10.545], [6.762, 8.245, 5.34], [7.498, 1.3, 7.987], [7.402, 2.081, 11.794], [8.402, 5.485, 7.502], [5.643, 8.255, 11.541], [0.429, 5.288, 8.075], [7.246, 0.847, 12.853], [3.124, 0.401, 6.761], [3.268, 7.054, 7.499], [0.772, 9.021, 14.782], [1.954, 3.762, 11.027], [7.119, 6.239, 11.25], [9.973, 4.476, 5.783], [5.563, 6.677, 11.135], [3.945, 9.394, 13.944], [5.882, 6.712, 7.327], [0.878, 6.458, 11.672], [7.909, 9.88, 12.419], [7.064, 9.923, 10.054], [1.796, 0.036, 7.631], [5.55, 1.588, 6.21], [4.544, 6.226, 8.085], [1.31, 7.674, 10.655], [3.195, 3.532, 8.177], [9.15, 6.658, 9.622], [8.793, 2.783, 11.356], [4.324, 3.742, 14.165], [9.555, 2.807, 12.795], [1.057, 1.199, 8.525], [6.973, 10.341, 8.536], [4.412, 6.795, 5.2], [4.245, 4.676, 7.703], [9.366, 8.758, 5.348], [4.045, 2.17, 8.286], [2.536, 3.846, 12.534], [7.913, 9.271, 5.929], [8.308, 4.665, 6.105], [7.144, 5.593, 5.302], [2.264, 9.379, 8.676], [1.327, 2.281, 10.925], [2.872, 6.86, 5.921], [5.365, 10.351, 8.178], [4.862, 6.471, 9.676], [7.734, 9.245, 7.578], [2.978, 9.615, 11.351], [6.051, 6.814, 5.715], [9.457, 1.828, 10.216], [7.751, 3.126, 6.079], [6.535, 9.578, 11.542], [5.747, 0.281, 12.39], [2.907, 1.148, 13.182], [1.933, 6.415, 12.919], [1.903, 3.441, 7.165], [9.764, 6.486, 12.061], [0.908, 4.65, 6.642], [0.962, 5.035, 10.892], [2.837, 10.043, 12.923], [0.64, 10.018, 6.66], [0.274, 8.526, 6.168], [4.538, 0.976, 7.328], [0.462, 1.255, 10.035], [1.712, 7.989, 5.53], [8.081, 9.32, 17.14], [5.886, 5.439, 16.955], [2.153, 5.822, 20.978], [4.914, 2.394, 18.692], [10.126, 2.326, 20.772], [6.766, 8.075, 15.107], [2.154, 9.322, 20.981], [2.028, 0.64, 17.262], [1.947, 4.325, 17.291], [3.064, 6.156, 17.746], [4.844, 5.706, 18.584], [1.679, 7.804, 15.316], [3.62, 9.321, 22.378], [6.284, 0.578, 21.277], [7.4, 2.329, 20.979], [4.872, 5.827, 20.794], [6.284, 7.576, 21.277], [8.444, 6.23, 16.789], [4.915, 0.575, 22.751], [8.471, 4.061, 15.167], [7.73, 4.078, 22.795], [9.572, 9.177, 18.777], [8.682, 0.648, 18.856], [0.714, 4.12, 19.151], [7.397, 9.327, 20.982], [1.073, 2.443, 17.337], [3.62, 2.32, 22.379], [8.877, 2.326, 22.359], [10.169, 7.576, 22.726], [7.728, 0.579, 22.794], [10.125, 5.825, 20.772], [3.619, 5.821, 22.376], [4.872, 9.326, 20.795], [6.269, 2.453, 17.128], [10.002, 2.321, 18.602], [2.472, 7.57, 22.795], [6.1, 0.563, 19.085], [2.472, 4.071, 22.794], [4.915, 7.572, 22.752], [1.04, 0.571, 21.26], [3.146, 9.04, 17.35], [1.672, 7.536, 17.268], [1.04, 4.071, 21.257], [0.568, 5.763, 17.16], [2.471, 0.571, 22.8], [7.412, 4.241, 16.903], [8.877, 5.825, 22.359], [9.738, 5.939, 18.687], [6.053, 4.082, 19.209], [10.17, 4.073, 22.727], [8.752, 4.09, 18.413], [10.167, 0.576, 22.727], [4.915, 4.075, 22.753], [10.208, 8.231, 17.116], [4.873, 2.328, 20.796], [3.577, 0.808, 18.622], [5.438, 7.634, 18.948], [4.713, 9.515, 18.614], [9.702, 8.51, 14.608], [2.154, 2.32, 20.981], [4.825, 8.513, 15.399], [1.039, 7.572, 21.257], [8.876, 9.325, 22.359], [7.344, 0.695, 17.341], [7.399, 5.826, 20.98], [3.182, 1.744, 15.939], [0.815, 7.626, 19.184], [7.73, 7.576, 22.794], [6.284, 4.077, 21.278], [10.125, 9.326, 20.772], [8.922, 1.927, 16.683], [0.738, 0.439, 18.931], [5.581, 9.898, 16.808], [0.932, 10.234, 15.877], [2.772, 2.639, 14.353], [0.708, 2.452, 14.727], [8.677, 4.287, 10.812], [2.291, 4.482, 15.297], [7.816, 1.237, 14.324], [4.659, 5.92, 12.257], [9.367, 2.52, 14.68], [8.473, 7.904, 15.928], [3.467, 5.471, 13.702], [1.343, 9.536, 13.36], [8.627, 7.525, 19.235], [4.184, 6.676, 14.933], [3.606, 3.813, 18.351]]}, "structure_after_r2SCAN": {"cell_angstrom": [10.5, 10.5, 28.0], "elements": "O Si Si Si O O O Si O O O O O O O Si O O Si Si O O Si O O Si O O Si O Si O Si O Si O O O Si O O O O O Si Si O O O Si O O O O Si O O Si O O O O O Si O Si O Si Si Si O O O O Hf O O O Hf Hf O Hf O Hf Hf O O Hf O O O O Hf O O O O Hf Hf O O O Hf O O Hf O O O O Hf O Hf Hf O O Hf Hf Hf O O O O O O O O O Hf O O Hf Hf Hf Hf O O O O Hf O O O O O Nb O O O O O Nb Nb Nb O O O O", "tags": "00010101100101010011101101110001011110000001000010010101011110101100010112121211111222221212111212222222112122211212121121221211112122121122211111111111111111", "positions_angstrom": [[7.743, 0.365, 5.534], [9.655, 6.299, 8.153], [7.18, 1.645, 6.409], [8.662, 5.906, 10.939], [1.966, 5.513, 5.736], [2.888, 3.931, 9.708], [10.245, 7.582, 7.368], [1.78, 9.198, 10.252], [0.547, 10.236, 10.533], [6.762, 8.245, 5.34], [7.498, 1.3, 7.987], [7.372, 2.142, 11.728], [8.402, 5.485, 7.502], [5.718, 8.29, 11.535], [0.429, 5.288, 8.075], [7.269, 0.929, 12.821], [3.124, 0.401, 6.761], [3.268, 7.054, 7.499], [0.783, 9.212, 14.602], [1.917, 3.794, 10.98], [7.111, 6.216, 11.221], [9.973, 4.476, 5.783], [5.58, 6.723, 11.105], [3.949, 9.484, 13.799], [5.882, 6.712, 7.327], [0.846, 6.478, 11.627], [7.969, 9.975, 12.397], [7.1, 9.955, 10.054], [1.796, 0.036, 7.631], [5.55, 1.588, 6.21], [4.544, 6.226, 8.085], [1.278, 7.704, 10.633], [3.195, 3.532, 8.177], [9.148, 6.693, 9.609], [8.767, 2.795, 11.242], [4.386, 3.851, 14.033], [9.585, 2.783, 12.647], [1.057, 1.199, 8.525], [6.973, 10.341, 8.536], [4.412, 6.795, 5.2], [4.245, 4.676, 7.703], [9.366, 8.758, 5.348], [4.045, 2.17, 8.286], [2.545, 3.927, 12.456], [7.913, 9.271, 5.929], [8.308, 4.665, 6.105], [7.144, 5.593, 5.302], [2.264, 9.379, 8.676], [1.277, 2.316, 10.901], [2.872, 6.86, 5.921], [5.365, 10.351, 8.178], [4.858, 6.515, 9.664], [7.734, 9.245, 7.578], [3.01, 9.663, 11.24], [6.051, 6.814, 5.715], [9.422, 1.823, 10.119], [7.751, 3.126, 6.079], [6.59, 9.623, 11.545], [5.784, 0.317, 12.381], [3.041, 1.27, 13.005], [1.898, 6.464, 12.868], [1.903, 3.441, 7.165], [9.74, 6.473, 12.044], [0.908, 4.65, 6.642], [0.93, 5.066, 10.836], [2.884, 10.175, 12.779], [0.64, 10.018, 6.66], [0.274, 8.526, 6.168], [4.538, 0.976, 7.328], [0.438, 1.265, 10.014], [1.712, 7.989, 5.53], [8.177, 9.527, 16.835], [5.921, 5.616, 16.702], [2.188, 6.02, 20.722], [4.979, 2.568, 18.434], [10.161, 2.525, 20.515], [6.802, 8.193, 14.892], [2.188, 9.521, 20.725], [2.082, 0.792, 17.082], [1.992, 4.485, 17.132], [3.095, 6.325, 17.563], [4.892, 5.884, 18.336], [1.704, 7.998, 15.101], [3.654, 9.52, 22.122], [6.318, 0.777, 21.02], [7.434, 2.528, 20.723], [4.906, 6.026, 20.538], [6.318, 7.774, 21.021], [8.467, 6.382, 16.564], [4.949, 0.774, 22.495], [8.563, 4.212, 14.939], [7.764, 4.277, 22.539], [9.621, 9.376, 18.517], [8.719, 0.832, 18.601], [0.757, 4.318, 18.912], [7.431, 9.526, 20.726], [1.135, 2.598, 17.151], [3.654, 2.519, 22.122], [8.911, 2.525, 22.103], [10.203, 7.775, 22.47], [7.763, 0.778, 22.538], [10.159, 6.024, 20.515], [3.653, 6.02, 22.12], [4.906, 9.525, 20.539], [6.335, 2.638, 16.872], [10.034, 2.509, 18.367], [2.506, 7.769, 22.539], [6.161, 0.753, 18.822], [2.506, 4.27, 22.538], [4.949, 7.771, 22.496], [1.074, 0.77, 21.003], [3.208, 9.207, 17.125], [1.722, 7.69, 17.034], [1.074, 4.27, 21.0], [0.628, 5.924, 16.912], [2.506, 0.769, 22.543], [7.461, 4.432, 16.66], [8.911, 6.024, 22.103], [9.766, 6.165, 18.409], [6.114, 4.262, 18.948], [10.204, 4.272, 22.471], [8.807, 4.283, 18.164], [10.201, 0.774, 22.471], [4.949, 4.273, 22.497], [10.214, 8.292, 16.89], [4.907, 2.527, 20.54], [3.63, 0.976, 18.431], [5.487, 7.816, 18.697], [4.774, 9.705, 18.376], [9.739, 8.676, 14.368], [2.189, 2.518, 20.725], [4.874, 8.647, 15.229], [1.073, 7.771, 21.001], [8.91, 9.524, 22.103], [7.392, 0.871, 17.056], [7.433, 6.025, 20.724], [3.269, 1.846, 15.788], [0.862, 7.846, 18.93], [7.764, 7.774, 22.537], [6.318, 4.276, 21.021], [10.159, 9.524, 20.515], [9.018, 2.111, 16.482], [0.778, 0.611, 18.723], [5.654, 10.066, 16.578], [0.907, 10.383, 15.745], [2.863, 2.74, 14.186], [0.802, 2.626, 14.555], [8.682, 4.302, 10.707], [2.372, 4.618, 15.15], [7.82, 1.356, 14.289], [4.658, 6.002, 12.218], [9.454, 2.65, 14.538], [8.523, 8.058, 15.678], [3.452, 5.589, 13.648], [1.363, 9.784, 13.214], [8.66, 7.744, 18.998], [4.171, 6.826, 14.849], [3.673, 3.988, 18.138]]}, "run_times": ["melt and quench of 2 cells with the learned potential PET-MAD, 64 runs (158 atoms): 1,985 to 5,702 s each on 4 vCPUs (AMD EPYC, Intel Xeon).", "r²SCAN relaxation, 128 runs (158 atoms): 85 to 743 s each on 16 vCPUs (AMD EPYC, Intel Xeon).", "HSE06 single point, 4 runs (158 atoms): 402 to 542 s each on 16 vCPUs (AMD EPYC)."]}